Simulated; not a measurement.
{"formula": "NiI2", "space_group": "R-3m", "property": "the electronic and static permittivities, Born charges and optical vibrations at Γ", "method": {"name": "the dielectric response, starting from the crystal as relaxed in BLYP", "program": "our DFT code", "run_in": "BLYP", "as_run": ["Our DFT code calculated the response to a field and the vibrations at Γ by perturbation theory in BLYP, for the relaxed crystal, in its magnetic order."], "by_quantity": ["birefringence: BLYP, of the electrons alone, at long wavelengths; in size", "refractive index: BLYP, of the electrons alone, at long wavelengths"], "in_general": "Perturbation theory gives the electronic permittivity and, except in most magnets, the Born charges. Where it can't take the ground state's functional, another stands in. Harmonic vibrations give the ions' part. Against measurements, r²SCAN's electronic permittivity was typically 5% off (HSE06's 2%), at worst 31% high or 66% low, and the top frequency 3%. Across 120 crystals, r²SCAN's static permittivity was typically 4% off below 20, and 21% above. Our DFT code gives the electrons' response and force constants. A repeat uses VASP. Our own scripts take slopes where runs give only forces or Berry phases, impose symmetry and sum rules, find the modes, and apply Gonze and Lee's formulas.", "caveats": ["In our tests r²SCAN's ε∞ was 7% above measurement in GaAs, but 29% in Cu₂O, whose band edge has d states."]}, "notes": ["Our DFT code calculated the response to a field and the vibrations at Γ by perturbation theory in BLYP, for the relaxed crystal, in its magnetic order."], "caution": "Some of these results are doubtful; see the notes after them.", "structure": {"cell": {"a": 4.089, "c": 35.332}, "sites": [["Ni", "3a", 0, 0, 0], ["I", "6c", 0, 0, 0.2896]], "relaxed_in": "BLYP", "starting_structure": "a calculated one from the Materials Project"}, "values": {"electronic_permittivity": 4.33, "static_permittivity": 5.6, "refractive_index": 2.081, "birefringence": 1.01, "lowest_optical_vibration_at_Γ_in_cm⁻¹": 61, "highest_vibration_at_Γ_without_the_longitudinal_shift_in_cm⁻¹": 147, "highest_vibration_at_Γ_with_the_longitudinal_shift_in_cm⁻¹": 148}, "notes_on_the_results": {"notes": ["Electronic permittivity ε∞, with the ions held: 5.58 in the plane of a and b and 1.83 along c, with a mean of 4.33. Well below the gap and above the vibrations, the mean gives a refractive index of 2.081, and the birefringence is 1.010, with the lower index for a field along c. In BLYP, whose gaps are usually too narrow, the least direct gap is only 1.17 eV, so the index and the figures that follow from it may be too large. In our tests r²SCAN's ε∞ was 7% above measurement in GaAs, but 29% in Cu₂O, whose band edge has d states.", "Born charges in e, as means over directions: Ni +1.44 (principal values +0.28, +2.02 and +2.02), I −0.72 (principal values −1.01, −1.01 and −0.14).", "Static permittivity, with the ions free and the cell held: 7.41 in the plane of a and b and 1.85 along c, with a mean of 5.56. Of the 1.22 that the ions add to the mean, 1.22 comes from the vibration at 116 cm⁻¹ (kinetic energy 81% Ni and 19% I). The polar vibrations' mean frequency, weighted by what each adds and taken over inverse squares, is 116 cm⁻¹.", "Optical vibrations at Γ, without the longitudinal shift, in cm⁻¹: 61 (×2), 108, 116* (×2), 147*. Those marked * are infrared-active. The lowest one's kinetic energy is 100% I, and the highest one's 81% Ni and 19% I. With the field that a long polar wave brings, the highest frequency in any direction is 148 cm⁻¹."], "on_the_method": {"caveats": ["In BLYP, whose gaps are usually too narrow, the least direct gap is only 1.17 eV, so the index and the figures that follow from it may be too large.", "Its layers, chains or molecules are all but unbound in this functional, so its volume probably depends on where the relaxation stopped."]}}, "run_times": {"this_calculation": ["Our DFT code, BLYP DFPT Γ-point phonons, permittivity and Born charges with their ground state (3 atoms, 128 k-points, 128-point k-mesh for the field's response in a reduced basis, spin-polarised, cell with vacuum): 3.1 min on 4 vCPUs (AMD EPYC)."]}}